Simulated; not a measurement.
{"step": "MoCp(CO)2(NO)* + O* → Mo(cyclo[CCHCHCHCH])(CO)2(NO)* + OH*", "abbreviations": {"Cp": "cyclopentadienyl, C5H5"}, "face": "Mo(111)", "about": "Part of a network of reactions for the thermal atomic layer deposition of Mo on itself. The slab was cut from the crystal at rev-vdW-DF2's lattice (a = 3.149 Å), and is 9.7 Å thick, with its lowest 50% of atoms held. In rev-vdW-DF2 its surface energy is 8% above that of the lowest face that was tried, (110). In rev-vdW-DF2's tests of this slab with Cl, CO and an adatom, a finer k-mesh than the energies' moved an energy of adsorption by up to 0.03 eV (1.5%), a wider cell (where the site was the same) by 0.010 eV (0.6%), and more held layers by 0.06 eV (3.7%), where the percentages are of those energies' mean size.", "method": "Plane-wave PAW DFT in our DFT code. rev-vdW-DF2 made the structures and vibrations, from starts that learned potentials proposed, and r²SCAN+rVV10, optB88-vdW and RPBE are single points on those structures. optB88-vdW is close kin to rev-vdW-DF2, so their agreement shows little, and RPBE has no dispersion, so it binds large fragments too weakly. A star marks what is adsorbed. Each fragment is alone in its cell on a clean face, where a film that grows is crowded and rough. Energies are electronic, with no zero-point energy unless they say so. The slab is Mo108, with its lowest 54 atoms held, in a cell of 1.55 nm² by 25 Å, with a dipole correction. Its k-mesh is 2×2 shifted for structures and 2×2 shifted for energies, which are extrapolated from a Gaussian smearing of 0.2 eV. Each energy had a search for lower electronic states. rev-vdW-DF2's also tested for a magnet, and the other methods have spin only where it found one. Wavenumbers are with the slab held still, so by the reduced mass the stretch of a bond to one of its atoms is too low, by up to about half where that atom is much the lighter. Reactants and products are each at their lowest found, and apart, from runs that aren't among those timed here. For a metal complex that any cycle doses, a whole silane, H2, O2, O3 and N2O, that is only among the forms in which it lands from the gas. Atoms count as bonded within 1.22 times the sum of their covalent radii plus 0.1 Å, and hollows of different stacking aren't told apart.", "search": "The learned potential PET-MAD began 18 scans and 40 guesses with the bonds half made, and refined the lowest, which it also tried at 24 other places. Another learned potential climbed from 32 copies of the lowest tops. DFT tried 2 of the lowest paths, and a lower one may exist. Moves between sites and conformers are taken to be faster than the step. One calculator jumped between all these structures, which is the likely cause of any warning on its trajectory's energy.", "known_errors": ["Against 15 barriers of small molecules on Ru, Rh, Ir and NiAl, derived from measurements (three are those of functionals that match molecular beams, one of them RPBE), the mean absolute error was 0.41 eV (46% of the mean size) in rev-vdW-DF2, 0.50 (55%) in r²SCAN+rVV10, 0.35 (39%) in optB88-vdW and 0.16 (18%) in RPBE. On average rev-vdW-DF2 put the 7 from the gas 0.56 eV (77%) too low, the 5 splittings on the surface 0.29 eV (31%) too low and the 3 recombinations 0.28 eV (22%) too high. In rev-vdW-DF2, 29 differences between them of over 0.2 eV (0.87 on average) were 58% off, and 86% had the right sign. So rev-vdW-DF2 missed our pass mark (0.2 eV and 25%, with differences under 50% off and 85% right in sign). RPBE met it. Trends between faces are barely tested. No measured case had a halogen, a precursor or a large ligand, or was on Mo or a silicide.", "In all 26 whole reactions that were checked against tabulated enthalpies (of metal halides, carbonyls and RuO₄), all four methods put the way from the gaseous precursor to the film too far uphill, by a mean 1.6 to 1.9 eV a molecule (47% to 57% of the mean size). Their spread doesn't show this error, and how it's shared among the steps is unknown.", "A random 162 steps were searched again on PET-MAD alone, about three times as hard and from another seed. In rev-vdW-DF2 its top was over 0.1 eV lower (about 14% of a typical barrier) in 24, and that much higher in 11. Only 10 of the lower ones were converged saddles that lead to the products, and those were at most 0.5 eV lower.", "As a test of the program alone, VASP made r²SCAN+rVV10 single points on the same structures for 1099 steps of smaller fragments without spin. Its barriers differed from our DFT code's by a mean 0.004 eV (0.6% of their mean size), and by at most 0.03."], "outcome": "The top is a saddle that was converged on DFT's forces, with a negative curvature along its mode. DFT relaxations from its two sides gave the structures before and after it. Those could stop at 0.05 eV/Å, so either may be a shelf and no true minimum.", "top_above_the_reactants_eV": {"rev-vdW-DF2": 1.2, "r²SCAN+rVV10": 1.25, "optB88-vdW": 1.23, "RPBE": 1.0, "range": "0.25 eV, 21% of their mean size (0.05 eV without RPBE)"}, "reaction_energy_eV": {"rev-vdW-DF2": 0.94, "r²SCAN+rVV10": 1.03, "optB88-vdW": 0.96, "RPBE": 0.68, "range": "0.35 eV, 39% of their mean size (0.09 eV without RPBE)", "signs": "agree"}, "rates": {"about": "By transition-state theory, at kT/h over the highest in free energy of the top and the two sides, with no tunnelling, diffusion or count of equivalent paths. Where two fragments meet, a constant is per site, and is to be multiplied by both coverages. The adsorbate's atoms vibrate harmonically on a rigid slab, with imaginary modes and those under 50 cm⁻¹ raised to that, which understates the entropy of what is loosely bound.", "°C": [200, 300, 400], "forward": {"rev-vdW-DF2_zero_point_change_to_the_top_eV": -0.14, "rev-vdW-DF2_prefactor_over_the_top_at_300_°C_per_s": "5.7e+12", "log10_rate_constant_per_s": {"rev-vdW-DF2": [1.4, 3.4, 4.8], "r²SCAN+rVV10": [0.9, 3.0, 4.5], "optB88-vdW": [1.1, 3.1, 4.6], "RPBE": [3.6, 5.2, 6.4], "range": [2.7, 2.2, 1.9], "range_without_RPBE": [0.5, 0.4, 0.3]}}, "backward": {"rev-vdW-DF2_zero_point_change_to_the_top_eV": -0.17, "rev-vdW-DF2_prefactor_over_the_top_at_300_°C_per_s": "2.1e+13", "log10_rate_constant_per_s": {"rev-vdW-DF2": [12.2, 12.4, 12.6], "r²SCAN+rVV10": [12.7, 12.9, 13.0], "optB88-vdW": [12.1, 12.3, 12.5], "RPBE": [11.6, 12.0, 12.2], "range": [1.1, 0.9, 0.8], "range_without_RPBE": [0.6, 0.6, 0.5]}}}, "in_rev-vdW-DF2": {"apart": {"MoCp(CO)2(NO)*": "Mo to 6 Mo; C to 1 Mo (×6); O to 1 Mo; C to 2 Mo; O to 2 Mo (×2); N to 2 Mo", "O*": "O to 4 Mo", "Mo(cyclo[CCHCHCHCH])(CO)2(NO)*": "Mo to 4 Mo; C to 1 Mo; C to 4 Mo; O to 2 Mo (×2); C to 3 Mo; O to 1 Mo; N to 1 Mo", "OH*": "O to 2 Mo"}, "along_the_path": {"before": {"eV_against_the_top_on_the_structures_mesh": -0.77, "parting_C8–H9_Å": 1.09, "forming_H9–O18_Å": 2.25, "bonded": "Mo to 6 Mo; C to 1 Mo (×6); O to 1 Mo (×2); C to 2 Mo; O to 2 Mo (×2); N to 2 Mo"}, "top": {"eV_against_the_top_on_the_structures_mesh": 0.0, "parting_C8–H9_Å": 1.4, "forming_H9–O18_Å": 1.24, "bonded": "Mo to 6 Mo; C to 1 Mo (×5); C to 2 Mo (×2); O to 1 Mo (×2); O to 2 Mo (×2); N to 2 Mo"}, "after": {"eV_against_the_top_on_the_structures_mesh": -0.77, "parting_C8–H9_Å": 5.21, "forming_H9–O18_Å": 0.97, "bonded": "Mo to 7 Mo; C to 1 Mo (×4); C to 2 Mo (×2); C to 3 Mo; O to 1 Mo (×2); O to 2 Mo (×2); N to 2 Mo"}}, "at_the_top": {"bonds_to_the_slab_Å": {"Mo1–Mo(s)": [2.68, 2.71, 3.02, 3.03, 3.04, 3.04], "C2–Mo(s)": [2.43], "C4–Mo(s)": [2.35], "C6–Mo(s)": [2.26], "C8–Mo(s)": [2.27, 2.4], "C10–Mo(s)": [2.39], "C12–Mo(s)": [2.21], "O13–Mo(s)": [2.39], "C14–Mo(s)": [2.06, 2.16], "O15–Mo(s)": [2.19, 2.28], "N16–Mo(s)": [2.0, 2.1], "O17–Mo(s)": [2.14, 2.21], "O18–Mo(s)": [1.81]}, "own_bonds_Å": {"C2–C4": 1.44, "C4–C6": 1.43, "C6–C8": 1.46, "C8–H9": 1.4, "C2–C10": 1.41, "C8–C10": 1.45, "Mo1–C12": 1.97, "C12–O13": 1.21, "Mo1–C14": 2.17, "C14–O15": 1.31, "Mo1–N16": 2.11, "N16–O17": 1.41, "H9–O18": 1.24}, "bader_charge_e": -3.7, "bader_charges_e": {"Mo1": 0.92, "C2": -0.12, "C4": -0.21, "C6": -0.13, "C8": -0.46, "C10": -0.12, "C12": 0.39, "O13": -1.11, "C14": -0.02, "O15": -1.13, "N16": -0.7, "O17": -0.7, "O18": -0.98}, "work_function_eV": {"clean": 4.27, "with_it": 4.61}, "d_band_centre_of_the_bonded_atoms_when_clean_eV": -0.15, "largest_move_of_a_slab_atom_Å": 0.45, "wavenumbers_cm-1": "1355i 68 104 126 133 136 143 154 170 181 210 222 259 297 310 319 338 346 355 406 410 437 443 449 488 497 526 565 609 741 755 764 776 811 820 837 861 966 989 1035 1066 1076 1150 1161 1203 1250 1308 1371 1374 1630 2987 3037 3128 3173", "structure_Å": "Mo1 0.00 0.00 1.19; C2 -3.13 0.06 2.44; H3 -2.99 -0.98 2.72; C4 -2.14 1.09 2.54; H5 -1.19 1.01 3.09; C6 -2.75 2.31 2.10; H7 -2.29 3.29 2.13; C8 -4.11 2.05 1.67; H9 -4.74 3.29 1.84; C10 -4.32 0.64 1.96; H11 -5.24 0.08 1.78; C12 -0.15 -1.78 2.03; O13 -0.12 -2.92 2.44; C14 2.10 -0.55 1.26; O15 2.76 -1.67 1.41; N16 0.57 2.03 1.20; O17 -0.08 3.28 1.37; O18 -4.90 4.51 1.94; Mo(s) -0.35 -0.17 -1.48; Mo(s) -0.37 2.40 -0.64; Mo(s) 1.88 -1.47 -0.68; Mo(s) -2.68 1.01 0.25; Mo(s) -0.39 -2.78 0.07; Mo(s) 2.19 1.27 0.31; Mo(s) -4.77 2.42 -0.61; Mo(s) 4.14 -2.71 0.07; Mo(s) -0.24 4.96 0.06; Mo(s) -4.81 4.98 0.19"}}, "notes": ["Whatever has over nine atoms other than H is in a wider cell than the rest. Each energy is taken against its own cell's clean slab.", "Past the top further bonds part, to give Mo(CO)2(NO)* + cyclo[CCHCHCHCH]* + OH*, so the path doesn't end at the equation's products, and any backward rate follows only from detailed balance."], "doubts": ["Some of these results are doubtful; see the notes after them."], "notes_on_the_results": {"doubts": ["MoCp(CO)2(NO)* has a ring that lies on the slab, and holds its Mo by only one carbon, so it's well on the way to splitting."]}, "run_times": ["a search for a fragment's poses with the learned potential PET-MAD (125 atoms): 3,898 s on 16 vCPUs (Intel Xeon).", "a search for a step's saddles with the learned potential PET-MAD (126 atoms): 3,011 s on 16 vCPUs (AMD EPYC).", "rev-vdW-DF2 search for a saddle and its ends in our DFT code, with the learned potential PET-MAD choosing the steps, 2 runs (126 atoms): 1,030 to 1,541 s each on 16 vCPUs (AMD EPYC).", "rev-vdW-DF2 relaxation of a slab in our DFT code (108 atoms): 110 s on 16 vCPUs (AMD EPYC).", "rev-vdW-DF2 single point on a slab in our DFT code, with a search for lower electronic states, 3 runs (108 to 126 atoms): 103 to 2,172 s each on 16 vCPUs (Intel Xeon).", "r²SCAN+rVV10 single point on a slab in our DFT code, with a search for lower electronic states, 2 runs (108 to 126 atoms): 381 to 620 s each on 16 vCPUs (Intel Xeon).", "optB88-vdW single point on a slab in our DFT code, with a search for lower electronic states, 2 runs (108 to 126 atoms): 67 to 109 s each on 16 vCPUs (AMD EPYC, Intel Xeon).", "RPBE single point on a slab in our DFT code, with a search for lower electronic states, 2 runs (108 to 126 atoms): 47 to 61 s each on 16 vCPUs (AMD EPYC).", "searches for saddles and their ends with a learned potential, and not DFT (126 atoms): 32 s on one shared H100.", "rev-vdW-DF2 force constants of an adsorbate by finite differences in our DFT code, 3 runs (126 atoms): 1,431 to 3,778 s each on 16 vCPUs (AMD EPYC, Intel Xeon)."]}